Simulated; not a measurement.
{"formula": "PbCuAsS3", "space_group": "Pmn2_1", "property": "the electronic and static permittivities, Born charges and optical vibrations at Γ", "method": {"name": "the dielectric response, starting from the crystal as relaxed in PBE", "program": "our DFT code", "run_in": "PBE", "as_run": ["Our DFT code calculated the response to a field and the vibrations at Γ by perturbation theory in PBE, for the relaxed crystal. The k-mesh may be coarse for the vibrations. It wasn't refined further, since a small error in their forces would change the static permittivity by under 4%."], "by_quantity": ["birefringence: PBE, of the electrons alone, at long wavelengths; in size", "refractive index: PBE, of the electrons alone, at long wavelengths"], "in_general": "Perturbation theory gives the electronic permittivity and, except in most magnets, the Born charges. Where it can't take the ground state's functional, another stands in. Harmonic vibrations give the ions' part. Against measurements, r²SCAN's electronic permittivity was typically 5% off (HSE06's 2%), at worst 31% high or 66% low, and the top frequency 3%. Across 120 crystals, r²SCAN's static permittivity was typically 4% off below 20, and 21% above. Our DFT code gives the electrons' response and force constants. A repeat uses VASP. Our own scripts take slopes where runs give only forces or Berry phases, impose symmetry and sum rules, find the modes, and apply Gonze and Lee's formulas."}, "notes": ["Our DFT code calculated the response to a field and the vibrations at Γ by perturbation theory in PBE, for the relaxed crystal. The k-mesh may be coarse for the vibrations. It wasn't refined further, since a small error in their forces would change the static permittivity by under 4%."], "caution": "Some of these results are doubtful; see the notes after them.", "structure": {"cell": {"a": 7.693, "b": 8.211, "c": 9.075}, "sites": [["Pb", "2a", 0, 0.0445, 0], ["Pb", "2a", 0, 0.4213, 0.313], ["Cu", "4b", 0.2378, 0.2239, 0.7325], ["As", "2a", 0, 0.0007, 0.4665], ["As", "2a", 0, 0.5653, 0.8854], ["S", "2a", 0, 0.2471, 0.5849], ["S", "2a", 0, 0.7154, 0.1041], ["S", "4b", 0.2243, 0.0485, 0.3042], ["S", "4b", 0.227, 0.392, 0.9388]], "relaxed_in": "PBE", "starting_structure": "a measured one from the Crystallography Open Database"}, "values": {"electronic_permittivity": 9.22, "static_permittivity": 20.3, "refractive_index": 3.036, "birefringence": 0.117, "lowest_optical_vibration_at_Γ_in_cm⁻¹": 36, "highest_vibration_at_Γ_without_the_longitudinal_shift_in_cm⁻¹": 355, "highest_vibration_at_Γ_with_the_longitudinal_shift_in_cm⁻¹": 356}, "notes_on_the_results": {"notes": ["Electronic permittivity ε∞, with the ions held: 9.32 along a, 9.51 along b and 8.81 along c, with a mean of 9.22. Well below the gap and above the vibrations, the mean gives a refractive index of 3.036, and the birefringence is 0.117. In PBE, whose gaps are usually too narrow, the least direct gap is only 0.82 eV, and spin–orbit coupling is left out, so the index and the figures that follow from it may be far off.", "Born charges in e, as means over directions, with their range over an element's sites: Pb +3.34 to +3.96, Cu +0.44, As +1.79 to +1.95, S −2.25 to −1.52.", "Static permittivity, with the ions free and the cell held: 21.6 along a, 21.6 along b and 17.8 along c, with a mean of 20.3. Of the 11.1 that the ions add to the mean, 2.63 comes from the vibration at 119 cm⁻¹ (kinetic energy 89% S), 1.57 from that at 49 cm⁻¹ (76% Pb) and 0.94 from that at 57 cm⁻¹ (51% Pb, 23% Cu, 15% As and 11% S). The lowest vibration that adds 0.1 or more is at 36 cm⁻¹ (66% Pb, 17% S and 14% As), and adds 0.21. The polar vibrations' mean frequency, weighted by what each adds and taken over inverse squares, is 71 cm⁻¹.", "Optical vibrations at Γ, without the longitudinal shift, run from 36 to 355 cm⁻¹, and number 69. The lowest one's kinetic energy is 81% Pb and 10% As, and the highest one's 74% S and 26% As. With the field that a long polar wave brings, the highest frequency in any direction is 356 cm⁻¹."], "on_the_method": {"caveats": ["In PBE, whose gaps are usually too narrow, the least direct gap is only 0.82 eV, and spin–orbit coupling is left out, so the index and the figures that follow from it may be far off."]}}, "run_times": {"this_calculation": ["Our DFT code, PBE DFPT Γ-point phonons, permittivity and Born charges with their ground state (24 atoms, 54 k-points, 360-point k-mesh for the field's response in a reduced basis): 18 min on 16 vCPUs (AMD EPYC)."]}}